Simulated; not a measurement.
{"formula": "Y3Pd2", "space_group": "P4/mbm", "property": "orbital make-up of the electronic states", "method": {"name": "r²SCAN, with Löwdin's projections of the states", "program": "our DFT code", "known_error": "In our tests on 61 crystals, our DFT code and VASP agreed within 0.05 eV on a centre and 1 point on a share nine times in ten, but another choice of orbitals often changes a share by 10 to 60% of itself, and typically moves a centre by 0.1 eV, or by 0.3 for an early metal's d and 0.7 for a metal's p."}, "notes": ["Our DFT code projects the states on free atoms' orbitals, made orthogonal by Löwdin's method, and our own script averages over energy, so counts and shares are approximate.", "A shell's centre is the mean energy of the middle 80% of its filled states, over all its element's atoms, and its marks are the means around their 10% and 90% points. Its count includes its share of the bonds, so a formally empty shell has one too.", "Energies are from the Fermi level, and states are counted down to −12 eV, or −17 for Y 4d. A shell may have gaps between its marks, so its centre is a mean and needn't be a level. Weight in a distant band can pull a mark far out, and the centre too.", "Densities of states are of both spins, and are converged to about 5%, except beside narrow peaks and in dips. Those at the Fermi level are averaged over about 0.1 eV, so beside a steep edge they take in its tail.", "The rest of the states lies in shells that aren't named, such as most elements' outer s, or in no orbital, as between the atoms. Most metals' empty p shells aren't projected on, so their neighbours' counts and shares take in part of that weight.", "The d shell of Y is wide enough to take in part of the neighbours' states, so its weight in the filled states and at the Fermi level can be too high."], "structure": {"cell": {"a": 7.746, "c": 4.017}, "sites": [["Y", "2a", 0, 0, 0], ["Y", "4h", 0.1631, 0.6631, 0.5], ["Pd", "4g", 0.3669, 0.8669, 0]], "relaxed_in": "r²SCAN", "starting_structure": "a calculated one from the Open Quantum Materials Database"}, "values": {"filled_shells": {"Y 4d": {"electrons_per_atom": 1.9, "centre_eV": -1.99, "lower_mark_eV": -4.1, "upper_mark_eV": -0.2}, "Pd 4d": {"electrons_per_atom": 9.3, "centre_eV": -3.55, "lower_mark_eV": -4.2, "upper_mark_eV": -2.7}}, "states_at_the_fermi_level_per_eV_per_atom": 0.68, "mean_states_per_eV_per_atom_in_ranges_from_the_fermi_level": {"−1.5 to 0 eV": 0.53, "−0.3 to 0 eV": 0.76, "0 to 0.3 eV": 1.12, "0 to 1.5 eV": 1.23}, "shares_at_the_fermi_level_percent": {"Y 4d": 71, "Pd 4d": 5, "the rest": 23}, "states_at_the_fermi_level_per_eV_per_atom_of_its_element": {"Y 4d": 0.8, "Pd 4d": 0.091}}, "ground_state": {"method": "r²SCAN", "program": "our DFT code", "energy_above_hull_meV_per_atom": 23, "magnetic_order": "none"}, "notes_on_the_results": {"notes": ["Within 1.5 eV of the Fermi level the density of states, per eV and atom and averaged over about 0.1 eV, is highest (1.80) at +0.30 eV. It stays above half of that from +0.12 to +0.88 eV. Within 1.5 eV of the Fermi level it is lowest (0.23) at −1.00 eV.", "The remaining notes are on the crystal's structure and ground state.", "Another structure of this formula, one from the Materials Project in space group R-3, lies 10 meV per atom below the crystal."]}, "run_times": {"this_property": ["Our DFT code, r²SCAN single point with density of states (10 atoms, 225 k-points, 1,296-point k-mesh for the density of states): 18 s on 16 vCPUs (AMD EPYC)."]}}